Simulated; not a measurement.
{"formula": "Ba2EuReO6", "space_group": "Fm-3m", "property": "surface energy and work function", "of": {"face": "(1 1 0)", "termination": "2 O, with Ba2EuReO2 at 1.37 Å beneath it as cut"}, "method": {"name": "r²SCAN on a slab", "program": "dft", "known_error": "In our r²SCAN tests on four faces of Fe and Ni, work functions were 0.25 to 1.0 eV too low, and Fe's mean surface energy matched measurement; other magnets' are untested."}, "notes": ["The slab was started in the crystal's magnetic order, and no other was tried at the face.", "Its f electrons can settle in other orbitals than the crystal's, which isn't checked directly. In our tests that moved a metal's surface energy by about 0.1 J/m², and made an oxide's far too high.", "The surface stress is rough: in our test on one face of a metal, it went from 0.8 to 1.9 N/m with the mesh and the thickness.", "The moments are sizes, for each element's outermost atoms, however deep those lie. Each is within a sphere whose radius is about 0.4 of its atom's shortest bond, so a change in that bond at the face changes the value by that alone.", "The cut breaks 23.5 Ba–O (3.01 Å) and 7.8 Eu–O (2.32 Å) bonds per nm², for the two new faces together.", "The slab is bare and stoichiometric. A learned potential (PET-OMat) chose its cut and starting positions, from which r²SCAN relaxed it. A reconstruction may have been missed, and no other thickness was tried.", "The values leave out spin–orbit coupling.", "The remaining notes are on the crystal's structure and ground state.", "r²SCAN puts Eu's filled 4f levels too high, which narrows the gap of a compound of divalent Eu or closes it, and its volume can be 5% too small. It also binds trivalent Eu too weakly, by about 0.6 eV for each Eu atom beyond its usual error, in our test against measurement.", "Without a U, r²SCAN can turn an insulating oxide or halide with moments into a metal.", "The magnetic orders were compared without spin–orbit coupling, which is strong on Re, and can change which is lowest.", "r²SCAN can give a metal moments that are too large, or that the real one lacks, and can choose the wrong order."], "caution": "The crystal's structure or ground state is in some doubt; see the notes after the results.", "values": {"surface_energy_J_per_m2": 0.97, "work_function_eV": 2.82, "tensile_surface_stress_averaged_over_directions_N_per_m": 0.3, "outer_atoms_move_out_from_slab_middle_A": {"O": -0.3}, "moment_within_spheres_of_topmost_atoms_μB": {"Eu": 6.37, "Re": 0.32}, "their_moment_within_spheres_in_the_crystal_μB": {"Eu": 6.29, "Re": 0.68}}, "structure": {"cell": {"a": 8.503}, "sites": [["Ba", "8c", 0.25, 0.25, 0.25], ["Eu", "4a", 0, 0, 0], ["Re", "4b", 0.5, 0.5, 0.5], ["O", "24e", 0.2724, 0, 0]], "relaxed_in": "r²SCAN", "starting_structure": "a calculated one from the Materials Project", "slab": {"atoms": 40, "thickness_A": 12.0, "surface_cell": {"a": 6.01, "b": 8.5, "gamma": 90.0}}}, "ground_state": {"method": "r²SCAN", "program": "dft", "energy_above_hull_meV_per_atom": 0, "magnetic_order": "ferromagnetic"}, "notes_on_the_results": {"notes": ["The remaining notes are on the crystal's structure and ground state.", "Its Eu has a moment of about 6 μB, which marks it as trivalent, or nearly so. The real trivalent ion has no moment in its ground state, since its orbital moment, which is left out here, cancels its spin. r²SCAN also puts its one empty majority-spin 4f level at or just above the Fermi level, which closes any real gap or makes it far too narrow.", "The Re ions lie on a symmetry axis and, by a rough count from the net moment, may have their d level partly filled. Uniform strains that split it led to no clearly lower state, but no run started from a Jahn–Teller distortion that alternates from ion to ion. So r²SCAN could have missed a gap that needs such a distortion, or an order of the orbitals or charges."]}, "run_times": {"this_property": ["The learned potential PET-OMat, first guess at the structure, which DFT may not use (10 atoms): 10 s on 4 vCPUs (AMD EPYC).", "The learned potential PET-OMat, screening and relaxations of candidate slabs, 3 runs (at most 96 atoms): from 1.9 min (1 face) to 5.0 min (7 faces) on 16 vCPUs, summing to 8.9 min.", "r²SCAN relaxation in a fixed cell, 5 runs (spin-polarised, cell with vacuum): from 84 s (30 atoms, 36 k-points, 7 steps) to 4.8 min (60 atoms, 24 k-points, 8 steps) on 16 vCPUs (Intel Xeon), summing to 14 min.", "r²SCAN single point, 9 runs (spin-polarised): from 61 s (10 atoms, 1,296 k-points) to 4.5 min (20 atoms, 756 k-points) on 16 vCPUs, summing to 20 min.", "r²SCAN single point (10 atoms, 1,134 k-points, spin-polarised): 3.7 min on 4 vCPUs (Intel Xeon).", "Together these used 12 vCPU-hours.", "These runs were for 5 cuts of its faces together."]}}